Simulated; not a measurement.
{"formula": "Fe2Ni6Ir", "space_group": "C2/m", "property": "orbital make-up of the electronic states", "method": {"name": "r²SCAN, with Löwdin's projections of the states", "program": "our DFT code", "known_error": "In our tests on 61 crystals, our DFT code and VASP agreed within 0.05 eV on a centre and 1 point on a share nine times in ten, but another choice of orbitals often changes a share by 10 to 60% of itself, and typically moves a centre by 0.1 eV, or by 0.3 for an early metal's d and 0.7 for a metal's p."}, "notes": ["Our DFT code projects the states on free atoms' orbitals, made orthogonal by Löwdin's method, and our own script averages over energy, so counts and shares are approximate.", "A shell's centre is the mean energy of the middle 80% of its filled states, over all its element's atoms, and its marks are the means around their 10% and 90% points. Its count includes its share of the bonds, so a formally empty shell has one too.", "Energies are from the Fermi level, and states are counted down to −12 eV. A shell may have gaps between its marks, so its centre is a mean and needn't be a level. Weight in a distant band can pull a mark far out, and the centre too.", "Densities of states are of both spins, and are converged to about 5%, except beside narrow peaks and in dips. Those at the Fermi level are averaged over about 0.1 eV, so beside a steep edge they take in its tail.", "The rest of the states lies in shells that aren't named, such as most elements' outer s, or in no orbital, as between the atoms. Most metals' empty p shells aren't projected on, so their neighbours' counts and shares take in part of that weight.", "These states are calculated without spin–orbit coupling, which would split Ir 5d.", "The remaining notes are on the crystal's structure and ground state.", "r²SCAN puts the magnetic metals Cr, Fe and Co too low in energy beside many of their compounds, so one that has been made can seem unstable, most of all where that element is among its competing phases.", "r²SCAN can give a metal moments that are too large, or that the real one lacks, and can choose the wrong order."], "values": {"filled_shells": {"Fe 3d": {"electrons_per_atom": 6.6, "centre_eV": -3.45, "lower_mark_eV": -5.4, "upper_mark_eV": -1.1}, "Ni 3d": {"electrons_per_atom": 8.8, "centre_eV": -2.25, "lower_mark_eV": -4.3, "upper_mark_eV": -0.7}, "Ir 5d": {"electrons_per_atom": 8.2, "centre_eV": -3.38, "lower_mark_eV": -5.7, "upper_mark_eV": -0.7}}, "states_at_the_fermi_level_per_eV_per_atom": 0.78, "mean_states_per_eV_per_atom_in_ranges_from_the_fermi_level": {"−1.5 to 0 eV": 1.58, "−0.3 to 0 eV": 0.9, "0 to 0.3 eV": 0.69, "0 to 1.5 eV": 0.78}, "shares_at_the_fermi_level_percent": {"Ni 3d": 65, "Fe 3d": 15, "Ir 5d": 9, "the rest": 11}, "states_at_the_fermi_level_per_eV_per_atom_of_its_element": {"Fe 3d": 0.53, "Ni 3d": 0.76, "Ir 5d": 0.61}}, "structure": {"cell": {"a": 10.741, "b": 3.547, "c": 5.653, "beta": 108.43}, "sites": [["Fe", "4i", 0.4396, 0, 0.6627], ["Ni", "4i", 0.1122, 0, 0.6637], ["Ni", "4i", 0.2247, 0, 0.3341], ["Ni", "4i", 0.3286, 0, 0.9967], ["Ir", "2a", 0, 0, 0]], "relaxed_in": "r²SCAN", "starting_structure": "a calculated one from the Alexandria database"}, "ground_state": {"method": "r²SCAN", "program": "our DFT code", "energy_above_hull_meV_per_atom": 53, "magnetic_order": "ferromagnetic"}, "notes_on_the_results": {"notes": ["Within 1.5 eV of the Fermi level the density of states, per eV and atom and averaged over about 0.1 eV, is highest (2.52) at −1.35 eV. Within 1.5 eV of the Fermi level it is lowest (0.68) at +0.15 eV."]}, "run_times": {"this_property": ["Our DFT code, r²SCAN single point with density of states (9 atoms, 847 k-points, 4,800-point k-mesh for the density of states, spin-polarised): 2.5 min on 16 vCPUs (AMD EPYC)."]}}